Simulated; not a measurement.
{"series": "desorption of a radical, as the reaction changes (crystal: InAs; face: (001)-β2(2×4); cover of the other sites: none; other atom's group: nothing; at a surface In atom at the trench's edge)", "what_changes": "the reaction", "about": "These values are gathered from the members' own records, and the series may have further members that aren't given here. A pair of members is compared in the methods that have both. The methods disagree on it if two put it in opposite orders, each by more than any stated margin, and it's otherwise too close to tell if one is within that margin. Signs are counted likewise. A percentage is null where the mean size is within the margin. Agreement between methods doesn't show that they're right.", "quantities": [{"quantity": "the desorption energy, in eV", "methods_and_checks": ["Plane-wave PAW DFT on slabs in the DFT code, with no zero-point terms. A learned potential proposed the structures, r²SCAN+rVV10 converged them, and any other method is a single point on those. Too few measurements were found to check this sort of step. Against the measured barrier to methyl's desorption from GaAs(001), whose face and coverage needn't be ours, r²SCAN+rVV10 was 0.37 eV too low (19% of its size). On the same structures the error was 0.26 eV (13%) in HSE06-D3(BJ), 0.36 eV (18%) in rev-vdW-DF2, 0.74 eV (38%) in RPBE. RPBE has no dispersion term, so can put a state that dispersion binds, as it does a large adsorbed molecule, far too high. The methods' agreement is therefore also counted without it."], "members": [{"member": "CH₃* → CH₃(g)", "r²SCAN+rVV10": 1.26, "HSE06-D3(BJ)": 1.38, "rev-vdW-DF2": 1.29, "RPBE": 0.96}, {"member": "Cl* → Cl(g)", "r²SCAN+rVV10": 2.81, "HSE06-D3(BJ)": 2.76, "rev-vdW-DF2": 2.67, "RPBE": 2.35}, {"member": "C₂H₅* → C₂H₅(g)", "r²SCAN+rVV10": 1.09, "HSE06-D3(BJ)": 1.23, "rev-vdW-DF2": 1.12, "RPBE": 0.66}, {"member": "H* → H(g)", "r²SCAN+rVV10": 1.61, "HSE06-D3(BJ)": 1.53, "rev-vdW-DF2": 1.58, "RPBE": 1.37}], "agreement": {"margin": 0.03, "all methods but RPBE": {"on_each_member's_sign": {"agree": 4, "disagree": 0}, "on_each_pair's_order": {"agree": 6, "disagree": 0}}, "all methods": {"on_each_member's_sign": {"agree": 4, "disagree": 0}, "on_each_pair's_order": {"agree": 6, "disagree": 0}}, "HSE06-D3(BJ) against r²SCAN+rVV10": {"on_each_member's_sign": {"agree": 4, "disagree": 0}, "on_each_pair's_order": {"agree": 6, "disagree": 0}, "mean_difference": 0.0325, "mean_absolute_difference_as_percent_of_the_mean_size": 5.8, "mean_absolute_difference_in_changes_between_members_as_percent_of_their_mean_size": 15.1}, "rev-vdW-DF2 against r²SCAN+rVV10": {"on_each_member's_sign": {"agree": 4, "disagree": 0}, "on_each_pair's_order": {"agree": 6, "disagree": 0}, "mean_difference": -0.0275, "mean_absolute_difference_as_percent_of_the_mean_size": 3.4, "mean_absolute_difference_in_changes_between_members_as_percent_of_their_mean_size": 10.3}, "RPBE against r²SCAN+rVV10": {"on_each_member's_sign": {"agree": 4, "disagree": 0}, "on_each_pair's_order": {"agree": 6, "disagree": 0}, "mean_difference": -0.358, "mean_absolute_difference_as_percent_of_the_mean_size": 21.1, "mean_absolute_difference_in_changes_between_members_as_percent_of_their_mean_size": 14.3}}}]}